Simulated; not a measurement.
{"formula": "As2S3O12", "space_group": "P2_1/c", "property": "effective masses", "method": {"name": "r²SCAN+rVV10 without spin–orbit coupling or phonons, as the bare bands' conductivity masses, averaged over each edge's carriers at 300 K", "program": "The DFT code and BoltzTraP2 26.3.1", "known_error": "We have no test on bands as narrow as its holes', whose masses depend strongly on the functional, and whose real carriers often hop as small polarons, while in our tests the electrons' masses of 12 semiconductors were 8% off HSE06's."}, "notes": ["A carrier's mass is the harmonic mean over directions.", "The distance to the next band is the least at one k-point, among the states within 0.1 eV of the edge.", "A density-of-states mass gives the effective density of states at 300 K, and can lie under the conductivity mass where a band isn't parabolic.", "Coordinates of k are in the reciprocal axes of the conventional cell.", "The remaining notes are on the crystal's structure and ground state.", "The gap in r²SCAN+rVV10 is typically 20 to 30% too narrow, by our tests."], "values": {"electron_mass_mₑ": 2.4, "electron_masses_by_direction_mₑ": {"along b": 1.3, "at 23° from a": 2.8, "at 3° from [10−1]": 6.5}, "electron_density_of_states_mass_mₑ": 2.9, "effective_density_of_conduction_states_at_300_K_per_cm3": 1.3e+20, "conduction_bottom_at": "near k = (0.44, 0, 0.24)", "distance_to_the_next_conduction_band_eV": 0.0, "hole_mass_mₑ": 6.4, "hole_masses_by_direction_mₑ": {"along b": 3.2, "at 18° from a": 12, "at 18° from the normal to the ab plane": 13}, "hole_density_of_states_mass_mₑ": 5.3, "effective_density_of_valence_states_at_300_K_per_cm3": 3.1e+20, "valence_top_at": "Γ", "distance_to_the_next_valence_band_eV": 0.0}, "structure": {"cell": {"a": 9.371, "b": 5.201, "c": 19.01, "beta": 89.76}, "sites": [["As", "4e", 0.1251, 0.1803, 0.3686], ["As", "4e", 0.3718, 0.2517, 0.1288], ["S", "4e", 0.1424, 0.5805, 0.6842], ["S", "4e", 0.1969, 0.0501, 0.5139], ["S", "4e", 0.4209, 0.1448, 0.8489], ["O", "4e", -0.0004, 0.5552, 0.6424], ["O", "4e", 0.1081, 0.0531, 0.5761], ["O", "4e", 0.1417, 0.2371, 0.9635], ["O", "4e", 0.156, 0.6676, 0.2125], ["O", "4e", 0.1511, 0.1382, 0.2303], ["O", "4e", 0.2174, 0.6831, 0.9761], ["O", "4e", 0.2624, 0.0709, 0.8454], ["O", "4e", 0.253, 0.5414, 0.6241], ["O", "4e", 0.3449, 0.1633, 0.5359], ["O", "4e", 0.4282, 0.1001, 0.3789], ["O", "4e", 0.4912, 0.095, 0.7833], ["O", "4e", 0.4793, 0.5521, 0.4037]], "relaxed_in": "r²SCAN+rVV10", "starting_structure": "a measured one from the Crystallography Open Database"}, "ground_state": {"method": "r²SCAN+rVV10", "program": "dft", "energy_above_hull_meV_per_atom": 0, "magnetic_order": "none"}, "notes_on_the_results": {"notes": ["The interpolation failed our checks on a uniform k-mesh of 70 points, so these masses are from one of 180, with any finer points near the band edges."]}, "run_times": {"this_property": ["r²SCAN+rVV10 single point with band energies, 14 runs (68 atoms, 12 k-points): from 16 s (bands at 1 k-point) to 3.5 min (bands at 320 k-points) on 16 vCPUs (AMD EPYC), summing to 25 min.", "BoltzTraP2, band interpolation and Boltzmann transport (68 atoms, 22 bands, 130 irreducible k-points): 6 s on 4 vCPUs (AMD EPYC).", "BoltzTraP2, band interpolation and Boltzmann transport (68 atoms, 22 bands, 1,029 irreducible k-points): 39 s on 32 vCPUs (AMD EPYC).", "Together these used 7.1 vCPU-hours."]}}